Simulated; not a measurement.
{"series": "Ti(CH3CH(CH2)CH3)(CH3)Cl2* (CH3CH(CH2)CH3 is isobutyl, C4H9), on the clean faces of conductors", "what_changes": "the face", "about": "These values are gathered from the members' own records, and the series may have further members that aren't given here. A pair of members is compared in the methods that have both. The methods disagree on it if two put it in opposite orders, each by more than any stated margin, and it's otherwise too close to tell if one is within that margin. Signs are counted likewise. A percentage is null where the mean size is within the margin. Agreement between methods doesn't show that they're right.", "quantities": [{"quantity": "the energy of Ti(solid) + 5 CH4(g) + 2 HCl(g) → Ti(CH3CH(CH2)CH3)(CH3)Cl2* + 5 H2(g), in eV", "methods_and_checks": ["Plane-wave PAW DFT. rev-vdW-DF2 made the structures and vibrations, from starts that learned potentials proposed, and r²SCAN+rVV10, optB88-vdW and RPBE are single points on those structures. optB88-vdW is close kin to rev-vdW-DF2, so their agreement shows little, and RPBE has no dispersion, so it binds large fragments too weakly. A star marks what is adsorbed. Each fragment is alone in its cell on a clean face, where a film that grows is crowded and rough. Energies are electronic, with no zero-point energy unless they say so. Against 9 binding energies of H, O and small molecules on Ru, Rh and Ir, derived from measurements, the mean absolute error was 0.33 eV (29% of the mean size) in rev-vdW-DF2, 0.49 (43%) in r²SCAN+rVV10, 0.33 (29%) in optB88-vdW and 0.29 (25%) in RPBE. In rev-vdW-DF2, all of them were too strong. RPBE's error is mostly that of NH₃ and two alkanes, which it binds too weakly or not at all. In rev-vdW-DF2, 7 differences between them of over 0.2 eV (0.61 on average) were 25% off, and 100% had the right sign. So rev-vdW-DF2 missed our pass mark (0.2 eV and 25%, with differences under 50% off and 85% right in sign). Trends between faces are barely tested. No measured case had a halogen, a precursor or a large ligand, or was on Mo or a compound. In all 26 whole reactions that were checked against tabulated enthalpies (of metal halides, carbonyls and RuO₄), all four methods put the way from the gaseous precursor to the film too far uphill, by a mean 1.6 to 1.9 eV a molecule (47% to 57% of the mean size). Their spread doesn't show this error, and how it's shared among the steps is unknown."], "members": [{"member": "Al₃Ti(110)", "rev-vdW-DF2": -1.32, "r²SCAN+rVV10": -1.27, "optB88-vdW": -1.56, "RPBE": 1.04}, {"member": "γ-TiAl(110)", "rev-vdW-DF2": -1.42, "r²SCAN+rVV10": -1.44, "optB88-vdW": -1.68, "RPBE": 0.85}], "agreement": {"margin": 0.05, "all methods but RPBE": {"on_each_member's_sign": {"agree": 2, "disagree": 0}, "on_each_pair's_order": {"agree": 1, "disagree": 0}}, "all methods": {"on_each_member's_sign": {"agree": 0, "disagree": 2}, "on_each_pair's_order": {"agree": 1, "disagree": 0}}, "r²SCAN+rVV10 against rev-vdW-DF2": {"on_each_member's_sign": {"agree": 2, "disagree": 0}, "on_each_pair's_order": {"agree": 1, "disagree": 0}, "mean_difference": 0.015, "mean_absolute_difference_as_percent_of_the_mean_size": 2.6, "mean_absolute_difference_in_changes_between_members_as_percent_of_their_mean_size": 70.0}, "optB88-vdW against rev-vdW-DF2": {"on_each_member's_sign": {"agree": 2, "disagree": 0}, "on_each_pair's_order": {"agree": 1, "disagree": 0}, "mean_difference": -0.25, "mean_absolute_difference_as_percent_of_the_mean_size": 18.2, "mean_absolute_difference_in_changes_between_members_as_percent_of_their_mean_size": 20.0}, "RPBE against rev-vdW-DF2": {"on_each_member's_sign": {"agree": 0, "disagree": 2}, "on_each_pair's_order": {"agree": 1, "disagree": 0}, "mean_difference": 2.32, "mean_absolute_difference_as_percent_of_the_mean_size": 169.0, "mean_absolute_difference_in_changes_between_members_as_percent_of_their_mean_size": 90.0}}}]}